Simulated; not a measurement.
{"material": "Si₀.₇₁₈₇₅Ge₀.₂₈₁₂₅/Ge on Si₀.₅Ge₀.₅(110)", "family": "junctions of silicon, germanium and tin", "design": {"substrate": "Si0.5Ge0.5", "face": "110", "first": "Si0.71875Ge0.28125", "second": "Ge"}, "junction": "Si₀.₇₁₈₇₅Ge₀.₂₈₁₂₅/Ge on Si₀.₅Ge₀.₅(110)", "substrate": "Si0.5Ge0.5", "face": "110", "method": "VASP. Each layer is strained to the substrate's lattice and relaxed in r²SCAN+rVV10. Its band edges are HSE06's, plus the shift that spin–orbit coupling gives the valence edge in r²SCAN. A superlattice of the two, relaxed in r²SCAN, lines them up. An alloy's conduction edge is the centre of its lowest unfolded valley. Its valence edge comes from the centre of its cell's three top levels, split again by the standard three-band formula, with its parents' calculated splitting under this strain and the cell's own strength of spin–orbit coupling.", "check_against_measurements": {"summary": "Against 19 measured junctions on (001), the barrier for holes missed by 0.10 eV on average, which passed narrowly. Most were measured by only one laboratory each, 17 have pure silicon as one side, and only three differ in tin, by up to 10%. The four barriers for electrons all join silicon to alloys with at most 35% germanium, so those in germanium-rich or tin alloys are unchecked, as are junctions of germanium with its tin alloys, the (110) face and the gaps.", "properties": {"barrier for holes": {"bar": "met", "least_change_taken_as_resolved": "0.2 eV"}, "barrier for electrons": {"bar": "missed, with only four measured junctions against the six needed, though those were 0.05 eV off on average", "least_change_taken_as_resolved": "0.2 eV"}}}, "limits": "The atoms are at rest and the interfaces abrupt. Each layer is taken as coherent and uniform, whether or not it could be grown so. This method's gaps are mostly too small, by up to about 0.3 eV in cubic III–V compounds, 0.5 in cubic II–VI ones and 0.9 in ZnO, so it can close a narrow gap that is really open. Against the centre of the top levels in cells of 256 atoms, in r²SCAN without spin–orbit coupling, an alloy's valence edge was mostly within 0.04 eV, but up to 0.12 too low in alloys of very unlike anions, whose highest, partly localised level lay up to 0.18 above it. The small cell also mixes the valleys, so the conduction edge can lie 0.3 eV above the cell's lowest level, and is then uncertain by about 0.1.", "definition": "A barrier is the step in energy that a carrier meets in passing from the first layer into the second, as the mean of the superlattice's two interfaces. For electrons it is the second layer's conduction edge less the first's, and for holes the first layer's valence edge less the second's.", "barriers_eV": {"HSE06": {"electrons": 0.225, "holes": -0.606}, "HSE06 with spin–orbit coupling": {"electrons": 0.225, "holes": -0.67}}, "alignment_as_calculated": "of type II, with electrons in the first layer and holes in the second, whose edges lie 0.32 eV apart", "first_layer": {"material": "Si0.71875Ge0.28125", "cell": "one special quasirandom structure of 32 atoms", "unstrained_a_by_Vegards_law_A": 5.493, "mean_strain_in_plane_percent": 0.87, "strain_along_growth_axis_percent": -0.58, "mean_tensile_stress_in_plane_GPa": 2.0, "mean_bond_lengths_A": {"Ge–Ge": 2.433, "Si–Ge": 2.406, "Si–Si": 2.367}, "band_gap_eV": {"HSE06": 1.013, "HSE06 with spin–orbit coupling": 0.993}, "HSE06_valleys_above_conduction_edge_eV": {"Δ": [0.0, 0.0, 0.03], "X": [0.11, 0.11, 0.08], "L": [0.58, 0.58, 0.74, 0.75], "Γ": [1.86]}, "splitting_of_top_two_valence_bands_from_its_parents_under_this_strain_eV": 0.087, "small_cells_own_highest_level_above_the_valence_edge_eV": 0.019, "structure_before_relaxing": {"cell_A": [[7.836, 0.0, 0.0], [0.0, 11.082, 0.0], [0.0, 0.0, 7.728]], "symbols": ["Si", "Si", "Si", "Si", "Ge", "Si", "Si", "Si", "Ge", "Si", "Si", "Ge", "Ge", "Ge", "Ge", "Si", "Si", "Si", "Si", "Si", "Si", "Si", "Ge", "Si", "Si", "Ge", "Si", "Si", "Si", "Si", "Ge", "Si"], "positions_A": [[0.0, 0.0, 0.966], [0.0, 1.385, 2.898], [1.959, 2.77, 2.898], [1.959, 4.156, 0.966], [0.0, 0.0, 4.83], [0.0, 1.385, 6.762], [1.959, 2.77, 6.762], [1.959, 4.156, 4.83], [0.0, 5.541, 0.966], [0.0, 6.926, 2.898], [1.959, 8.312, 2.898], [1.959, 9.697, 0.966], [0.0, 5.541, 4.83], [0.0, 6.926, 6.762], [1.959, 8.312, 6.762], [1.959, 9.697, 4.83], [3.918, 0.0, 0.966], [3.918, 1.385, 2.898], [5.877, 2.77, 2.898], [5.877, 4.156, 0.966], [3.918, 0.0, 4.83], [3.918, 1.385, 6.762], [5.877, 2.77, 6.762], [5.877, 4.156, 4.83], [3.918, 5.541, 0.966], [3.918, 6.926, 2.898], [5.877, 8.312, 2.898], [5.877, 9.697, 0.966], [3.918, 5.541, 4.83], [3.918, 6.926, 6.762], [5.877, 8.312, 6.762], [5.877, 9.697, 4.83]]}, "structure_after_relaxing": {"cell_A": [[7.836, 0.0, 0.0], [0.0, 11.082, 0.0], [0.0, 0.0, 7.723]], "symbols": ["Si", "Si", "Si", "Si", "Ge", "Si", "Si", "Si", "Ge", "Si", "Si", "Ge", "Ge", "Ge", "Ge", "Si", "Si", "Si", "Si", "Si", "Si", "Si", "Ge", "Si", "Si", "Ge", "Si", "Si", "Si", "Si", "Ge", "Si"], "positions_A": [[-0.021, 0.029, 0.972], [-0.003, 1.427, 2.876], [1.973, 2.755, 2.892], [1.988, 4.13, 0.97], [0.004, 0.005, 4.82], [0.021, 1.396, 6.777], [1.967, 2.753, 6.762], [1.984, 4.124, 4.823], [0.004, 5.511, 1.003], [0.0, 6.973, 2.901], [1.946, 8.312, 2.916], [1.962, 9.734, 0.995], [-0.001, 5.504, 4.79], [-0.005, 6.927, 6.754], [1.997, 8.309, 6.735], [1.988, 9.711, 4.797], [3.939, 0.026, 0.98], [3.921, 1.396, 2.898], [5.862, 2.762, 2.896], [5.849, 4.15, 0.993], [3.915, 0.004, 4.811], [3.898, 1.363, 6.754], [5.87, 2.759, 6.757], [5.852, 4.145, 4.799], [3.915, 5.51, 0.954], [3.918, 6.928, 2.896], [5.891, 8.335, 2.894], [5.873, 9.74, 0.991], [3.919, 5.504, 4.839], [3.922, 6.877, 6.758], [5.838, 8.333, 6.762], [5.849, 9.717, 4.803]]}}, "second_layer": {"material": "Ge", "cell": "four atoms", "unstrained_a_by_Vegards_law_A": 5.65, "mean_strain_in_plane_percent": -1.93, "strain_along_growth_axis_percent": 0.99, "mean_tensile_stress_in_plane_GPa": -3.6, "mean_bond_lengths_A": {"Ge–Ge": 2.423}, "band_gap_eV": {"HSE06": 0.632, "HSE06 with spin–orbit coupling": 0.548}, "HSE06_valleys_above_conduction_edge_eV": {"L": [0.36, 0.36, 0.0, 0.0], "Δ": [0.32, 0.32, 0.11], "X": [0.52, 0.52, 0.15], "Γ": [0.42]}, "r2SCAN_splitting_of_top_two_valence_bands_eV": 0.122, "structure_before_relaxing": {"cell_A": [[3.918, 0.0, 0.0], [0.0, 5.541, 0.0], [0.0, 0.0, 4.042]], "symbols": ["Ge", "Ge", "Ge", "Ge"], "positions_A": [[0.0, 0.0, 1.011], [0.0, 1.385, 3.032], [1.959, 2.77, 3.032], [1.959, 4.156, 1.011]]}, "structure_after_relaxing": {"cell_A": [[3.918, 0.0, 0.0], [0.0, 5.541, 0.0], [0.0, 0.0, 4.035]], "symbols": ["Ge", "Ge", "Ge", "Ge"], "positions_A": [[-0.0, 0.011, 1.009], [0.0, 1.374, 3.026], [1.959, 2.782, 3.026], [1.959, 4.144, 1.009]]}}, "superlattice_before_relaxing": {"cell_A": [[7.836, 0.0, 0.0], [0.0, 11.082, 0.0], [0.0, 0.0, 31.584]], "symbols": ["Si", "Si", "Si", "Si", "Ge", "Si", "Si", "Si", "Ge", "Si", "Si", "Ge", "Ge", "Ge", "Ge", "Si", "Si", "Si", "Si", "Si", "Si", "Si", "Ge", "Si", "Si", "Ge", "Si", "Si", "Si", "Si", "Ge", "Si", "Si", "Si", "Si", "Si", "Ge", "Si", "Si", "Si", "Ge", "Si", "Si", "Ge", "Ge", "Ge", "Ge", "Si", "Si", "Si", "Si", "Si", "Si", "Si", "Ge", "Si", "Si", "Ge", "Si", "Si", "Si", "Si", "Ge", "Si", "Ge", "Ge", "Ge", "Ge", "Ge", "Ge", "Ge", "Ge", "Ge", "Ge", "Ge", "Ge", "Ge", "Ge", "Ge", "Ge", "Ge", "Ge", "Ge", "Ge", "Ge", "Ge", "Ge", "Ge", "Ge", "Ge", "Ge", "Ge", "Ge", "Ge", "Ge", "Ge", "Ge", "Ge", "Ge", "Ge", "Ge", "Ge", "Ge", "Ge", "Ge", "Ge", "Ge", "Ge", "Ge", "Ge", "Ge", "Ge", "Ge", "Ge", "Ge", "Ge", "Ge", "Ge", "Ge", "Ge", "Ge", "Ge", "Ge", "Ge", "Ge", "Ge", "Ge", "Ge"], "positions_A": [[7.815, 0.029, 0.972], [7.833, 1.427, 2.876], [1.973, 2.755, 2.892], [1.988, 4.13, 0.97], [0.004, 0.005, 4.82], [0.021, 1.396, 6.777], [1.967, 2.753, 6.762], [1.984, 4.124, 4.823], [0.004, 5.511, 1.003], [0.0, 6.973, 2.901], [1.946, 8.312, 2.916], [1.962, 9.734, 0.995], [7.836, 5.504, 4.79], [7.831, 6.927, 6.754], [1.997, 8.309, 6.735], [1.988, 9.711, 4.797], [3.939, 0.026, 0.98], [3.921, 1.396, 2.898], [5.862, 2.762, 2.896], [5.849, 4.15, 0.993], [3.915, 0.004, 4.811], [3.898, 1.363, 6.754], [5.87, 2.759, 6.757], [5.852, 4.145, 4.799], [3.915, 5.51, 0.954], [3.918, 6.928, 2.896], [5.891, 8.335, 2.894], [5.873, 9.74, 0.991], [3.919, 5.504, 4.839], [3.922, 6.877, 6.758], [5.838, 8.333, 6.762], [5.849, 9.717, 4.803], [7.815, 0.029, 8.695], [7.833, 1.427, 10.599], [1.973, 2.755, 10.615], [1.988, 4.13, 8.693], [0.004, 0.005, 12.543], [0.021, 1.396, 14.5], [1.967, 2.753, 14.485], [1.984, 4.124, 12.546], [0.004, 5.511, 8.726], [0.0, 6.973, 10.624], [1.946, 8.312, 10.639], [1.962, 9.734, 8.718], [7.836, 5.504, 12.513], [7.831, 6.927, 14.477], [1.997, 8.309, 14.458], [1.988, 9.711, 12.52], [3.939, 0.026, 8.703], [3.921, 1.396, 10.621], [5.862, 2.762, 10.619], [5.849, 4.15, 8.716], [3.915, 0.004, 12.534], [3.898, 1.363, 14.477], [5.87, 2.759, 14.48], [5.852, 4.145, 12.522], [3.915, 5.51, 8.677], [3.918, 6.928, 10.619], [5.891, 8.335, 10.617], [5.873, 9.74, 8.713], [3.919, 5.504, 12.562], [3.922, 6.877, 14.481], [5.838, 8.333, 14.485], [5.849, 9.717, 12.526], [0.0, 0.011, 16.455], [0.0, 1.374, 18.472], [1.959, 2.782, 18.472], [1.959, 4.144, 16.455], [0.0, 0.011, 20.489], [0.0, 1.374, 22.506], [1.959, 2.782, 22.506], [1.959, 4.144, 20.489], [0.0, 0.011, 24.524], [0.0, 1.374, 26.541], [1.959, 2.782, 26.541], [1.959, 4.144, 24.524], [0.0, 0.011, 28.558], [0.0, 1.374, 30.575], [1.959, 2.782, 30.575], [1.959, 4.144, 28.558], [0.0, 5.552, 16.455], [0.0, 6.915, 18.472], [1.959, 8.323, 18.472], [1.959, 9.685, 16.455], [0.0, 5.552, 20.489], [0.0, 6.915, 22.506], [1.959, 8.323, 22.506], [1.959, 9.685, 20.489], [0.0, 5.552, 24.524], [0.0, 6.915, 26.541], [1.959, 8.323, 26.541], [1.959, 9.685, 24.524], [0.0, 5.552, 28.558], [0.0, 6.915, 30.575], [1.959, 8.323, 30.575], [1.959, 9.685, 28.558], [3.918, 0.011, 16.455], [3.918, 1.374, 18.472], [5.877, 2.782, 18.472], [5.877, 4.144, 16.455], [3.918, 0.011, 20.489], [3.918, 1.374, 22.506], [5.877, 2.782, 22.506], [5.877, 4.144, 20.489], [3.918, 0.011, 24.524], [3.918, 1.374, 26.541], [5.877, 2.782, 26.541], [5.877, 4.144, 24.524], [3.918, 0.011, 28.558], [3.918, 1.374, 30.575], [5.877, 2.782, 30.575], [5.877, 4.144, 28.558], [3.918, 5.552, 16.455], [3.918, 6.915, 18.472], [5.877, 8.323, 18.472], [5.877, 9.685, 16.455], [3.918, 5.552, 20.489], [3.918, 6.915, 22.506], [5.877, 8.323, 22.506], [5.877, 9.685, 20.489], [3.918, 5.552, 24.524], [3.918, 6.915, 26.541], [5.877, 8.323, 26.541], [5.877, 9.685, 24.524], [3.918, 5.552, 28.558], [3.918, 6.915, 30.575], [5.877, 8.323, 30.575], [5.877, 9.685, 28.558]]}, "superlattice_after_relaxing": {"cell_A": [[7.836, 0.0, 0.0], [0.0, 11.082, 0.0], [0.0, 0.0, 31.584]], "symbols": ["Si", "Si", "Si", "Si", "Ge", "Si", "Si", "Si", "Ge", "Si", "Si", "Ge", "Ge", "Ge", "Ge", "Si", "Si", "Si", "Si", "Si", "Si", "Si", "Ge", "Si", "Si", "Ge", "Si", "Si", "Si", "Si", "Ge", "Si", "Si", "Si", "Si", "Si", "Ge", "Si", "Si", "Si", "Ge", "Si", "Si", "Ge", "Ge", "Ge", "Ge", "Si", "Si", "Si", "Si", "Si", "Si", "Si", "Ge", "Si", "Si", "Ge", "Si", "Si", "Si", "Si", "Ge", "Si", "Ge", "Ge", "Ge", "Ge", "Ge", "Ge", "Ge", "Ge", "Ge", "Ge", "Ge", "Ge", "Ge", "Ge", "Ge", "Ge", "Ge", "Ge", "Ge", "Ge", "Ge", "Ge", "Ge", "Ge", "Ge", "Ge", "Ge", "Ge", "Ge", "Ge", "Ge", "Ge", "Ge", "Ge", "Ge", "Ge", "Ge", "Ge", "Ge", "Ge", "Ge", "Ge", "Ge", "Ge", "Ge", "Ge", "Ge", "Ge", "Ge", "Ge", "Ge", "Ge", "Ge", "Ge", "Ge", "Ge", "Ge", "Ge", "Ge", "Ge", "Ge", "Ge", "Ge", "Ge"], "positions_A": [[7.809, 0.012, 0.996], [7.832, 1.429, 2.877], [1.973, 2.751, 2.894], [1.982, 4.159, 1.002], [0.004, 0.004, 4.817], [0.021, 1.394, 6.773], [1.967, 2.75, 6.759], [1.986, 4.117, 4.822], [-0.0, 5.524, 0.991], [-0.002, 6.977, 2.895], [1.946, 8.307, 2.912], [1.955, 9.733, 0.993], [7.836, 5.497, 4.777], [7.831, 6.923, 6.744], [1.998, 8.307, 6.729], [1.989, 9.711, 4.791], [3.944, -0.003, 0.999], [3.921, 1.392, 2.895], [5.862, 2.757, 2.887], [5.854, 4.158, 0.993], [3.915, 0.006, 4.809], [3.897, 1.362, 6.751], [5.87, 2.756, 6.749], [5.85, 4.14, 4.79], [3.918, 5.502, 0.974], [3.92, 6.927, 2.903], [5.89, 8.328, 2.899], [5.88, 9.728, 1.001], [3.918, 5.499, 4.839], [3.923, 6.874, 6.754], [5.837, 8.331, 6.753], [5.848, 9.72, 4.798], [7.814, 0.027, 8.688], [7.832, 1.427, 10.587], [1.974, 2.751, 10.6], [1.989, 4.128, 8.685], [0.004, 0.0, 12.525], [0.026, 1.403, 14.467], [1.966, 2.744, 14.441], [1.984, 4.124, 12.522], [0.003, 5.509, 8.721], [-0.001, 6.972, 10.621], [1.945, 8.309, 10.636], [1.962, 9.733, 8.714], [7.838, 5.498, 12.509], [7.836, 6.924, 14.476], [1.997, 8.308, 14.451], [1.986, 9.712, 12.513], [3.939, 0.023, 8.695], [3.921, 1.394, 10.609], [5.861, 2.76, 10.608], [5.848, 4.148, 8.707], [3.914, -0.002, 12.517], [3.892, 1.374, 14.44], [5.871, 2.739, 14.448], [5.852, 4.145, 12.509], [3.915, 5.508, 8.672], [3.919, 6.926, 10.613], [5.891, 8.333, 10.605], [5.873, 9.738, 8.704], [3.916, 5.497, 12.551], [3.918, 6.89, 14.449], [5.84, 8.309, 14.442], [5.851, 9.719, 12.507], [0.006, 0.03, 16.428], [0.001, 1.371, 18.468], [1.959, 2.787, 18.467], [1.967, 4.113, 16.419], [-0.0, 0.013, 20.491], [-0.0, 1.375, 22.511], [1.96, 2.785, 22.509], [1.958, 4.149, 20.488], [0.0, 0.015, 24.532], [0.0, 1.374, 26.554], [1.959, 2.786, 26.557], [1.959, 4.144, 24.532], [-0.0, 0.017, 28.578], [-0.005, 1.368, 30.61], [1.961, 2.791, 30.62], [1.96, 4.142, 28.584], [0.005, 5.536, 16.466], [0.002, 6.911, 18.475], [1.958, 8.329, 18.475], [1.967, 9.69, 16.457], [-0.001, 5.559, 20.498], [0.0, 6.918, 22.515], [1.959, 8.326, 22.513], [1.959, 9.685, 20.495], [-0.0, 5.554, 24.529], [0.001, 6.916, 26.545], [1.959, 8.328, 26.546], [1.96, 9.688, 24.529], [-0.002, 5.557, 28.562], [-0.005, 6.918, 30.577], [1.962, 8.324, 30.584], [1.962, 9.685, 28.566], [3.913, 0.043, 16.434], [3.918, 1.377, 18.473], [5.877, 2.785, 18.478], [5.87, 4.135, 16.454], [3.918, 0.011, 20.489], [3.918, 1.374, 22.51], [5.877, 2.785, 22.513], [5.878, 4.147, 20.496], [3.918, 0.016, 24.532], [3.918, 1.376, 26.553], [5.877, 2.784, 26.552], [5.877, 4.145, 24.533], [3.919, 0.02, 28.576], [3.923, 1.362, 30.614], [5.875, 2.8, 30.606], [5.876, 4.143, 28.572], [3.914, 5.56, 16.434], [3.916, 6.915, 18.463], [5.878, 8.33, 18.463], [5.869, 9.701, 16.445], [3.919, 5.558, 20.487], [3.918, 6.916, 22.51], [5.877, 8.326, 22.514], [5.878, 9.683, 20.491], [3.918, 5.554, 24.53], [3.917, 6.916, 26.549], [5.877, 8.326, 26.554], [5.877, 9.688, 24.534], [3.92, 5.56, 28.572], [3.923, 6.899, 30.611], [5.874, 8.347, 30.619], [5.874, 9.684, 28.578]]}, "run_times": ["r²SCAN+rVV10 relaxation of a strained layer in VASP, 2 runs (4 to 32 atoms): 152 to 941 s each on 16 vCPUs (Intel Xeon).", "r²SCAN and HSE06 levels of a strained layer in VASP, 2 runs (4 to 32 atoms): 218 to 839 s each on 16 vCPUs (AMD EPYC, Intel Xeon).", "r²SCAN levels of a strained layer, without and with spin–orbit coupling, in VASP, 2 runs (4 to 32 atoms): 52 to 374 s each on 16 vCPUs (AMD EPYC, Intel Xeon).", "r²SCAN relaxation of the superlattice in VASP (128 atoms): 1,697 s on 60 vCPUs (AMD EPYC)."]}